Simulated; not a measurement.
{"title": "Se in place of P, by its depth in GaP(110)", "sort": "surface segregation", "process": "epitaxy on GaP from the vapour, or its doping, pretreatment or contamination", "equation": "Se (deep) + P (shallow) → Se (shallow) + P (deep)", "surface": "GaP(110): unreconstructed, and the face of cleavage rather than the usual one of growth. It is clean.", "series": [{"series": "surface segregation, as the dopant changes (its sublattice: anion sites; crystal: GaP; face: (110); cover: none)", "what_changes": "the dopant", "here": "Se"}, {"series": "surface segregation, as the crystal changes (dopant: Se; its sublattice: anion sites; face: (110); cover: none)", "what_changes": "the crystal", "here": "GaP"}], "method": {"slab": "The slab has 9 atomic layers, and was built at the bulk's r²SCAN+rVV10 lattice constants. Its lowest layer is held, as is the underside's ending of H. The top's reconstruction and cover were chosen, and weren't tested against others. The dopant was relaxed from the lattice's sites, and from those with four neighbours in the lattice also with one bond stretched. No other form, such as an interstitial, was searched for. For this record DFT relaxed all but the 24 held atoms of the slab's 120 (Ga₅₄P₅₃H₁₂Se), in a periodic cell of 11.53 by 10.87 Å at 90° (1.25 nm²) that is 30 Å high.", "dft": "Plane-wave PAW DFT in our DFT code, with a cutoff of 510 eV (around which the plane waves fade out), a 2×2 mesh of k-points shifted from Γ by 0.5 and 0.5 of a step, Gaussian smearing of 0.02 eV and a dipole correction. Structures were converged on r²SCAN+rVV10's own forces, to 0.03 eV/Å unless a doubt says otherwise, by our optimiser, in which a learned potential only chooses the next point. Each energy is then a single point with a search for lower electronic states, magnetic ones included. The values in HSE06-D3(BJ), rev-vdW-DF2 and RPBE are such single points on r²SCAN+rVV10's structures, and not those methods' own minima or saddles. RPBE has no dispersion term, so can put a state that dispersion binds, as it does a large adsorbed molecule, far too high. The values on a finer k-mesh are single points on the same structures.", "search": "Each slab was relaxed by DFT from the built lattice, with no search for rebuilt forms, so a lower form may exist.", "warnings": "The optimiser's points go through the program's interface for dynamics, which can warn of a trajectory's energy whenever the search jumps to an unrelated structure. A real change of electronic state at a given structure shows against its single point, and is then listed as a doubt."}, "known_errors": ["This sort of step missed our check against measurements. Against 6 measured segregation enthalpies on Si(001) and Ge(001), r²SCAN+rVV10 was off by 0.29 eV on average (53% of their mean size), and too low in 4. On the same structures the error was 0.30 eV (53%) in HSE06-D3(BJ), 0.26 eV (47%) in rev-vdW-DF2, 0.28 eV (51%) in RPBE. Of 9 differences over 0.3 eV between those cases, r²SCAN+rVV10 had the right sign in 8, and was off by 0.39 eV (72%) on average. The references are all one laboratory's, from growth that may not have reached equilibrium, and no compound was checked.", "On our structures, mostly of non-metals, VASP's single points repeated 133 of r²SCAN+rVV10's barriers to 0.008 eV on average (1% of their mean size), and 159 reaction energies to 0.012 eV (1%). A finer k-mesh moved such values by under 0.01 eV on average (under 1%), and by 0.17 eV at most.", "Segregation energies can depend more on the k-mesh than that average, where the dopant gives a carrier. A dopant can also give its carrier to the surface's own states, and its energy then needn't have levelled off by the deep reference's layer.", "Energies are electronic ones, extrapolated to no smearing, with no zero-point, thermal or entropy terms and no spin–orbit coupling. They hold for this slab and coverage, and the slab's size wasn't varied for this case."], "doubts": ["Some of these results are doubtful; see the notes after them."], "values": [{"quantity": "segregation energy to the top atomic layer", "definition": "The neutral slab's energy with the Se atom there, less that with it in the sixth atomic layer, so it's negative where the shallower site is favoured. There is one Se atom to 125 Å² of the face, so neither state is the dilute bulk's. A state whose carrier was spread out was also relaxed from the structure and moments of one in which it's trapped.", "eV": {"r²SCAN+rVV10": -1.08, "HSE06-D3(BJ)": -1.1, "rev-vdW-DF2": -0.99, "RPBE": -1.02, "r²SCAN+rVV10 on a finer k-mesh": -1.02}, "agreement": "The slab's 3 methods with dispersion agree on the sign, and span 0.11 eV, or 10% of r²SCAN+rVV10's value. RPBE, without dispersion, has the same sign as r²SCAN+rVV10."}, {"quantity": "segregation energy to the second atomic layer", "definition": "As for the value before, at this site.", "eV": {"r²SCAN+rVV10": -0.36, "HSE06-D3(BJ)": -0.36, "rev-vdW-DF2": -0.34, "RPBE": -0.39, "r²SCAN+rVV10 on a finer k-mesh": -0.3}, "agreement": "The slab's 3 methods with dispersion agree on the sign, and span 0.02 eV, or 6% of r²SCAN+rVV10's value. RPBE, without dispersion, has the same sign as r²SCAN+rVV10."}, {"quantity": "segregation energy to the third atomic layer", "definition": "As for the value before, at this site.", "eV": {"r²SCAN+rVV10": -0.35, "HSE06-D3(BJ)": -0.36, "rev-vdW-DF2": -0.33, "RPBE": -0.36, "r²SCAN+rVV10 on a finer k-mesh": -0.32}, "agreement": "The slab's 3 methods with dispersion agree on the sign, and span 0.03 eV, or 9% of r²SCAN+rVV10's value. RPBE, without dispersion, has the same sign as r²SCAN+rVV10."}, {"quantity": "segregation energy to the fourth atomic layer", "definition": "As for the value before, at this site.", "eV": {"r²SCAN+rVV10": -0.24, "HSE06-D3(BJ)": -0.25, "rev-vdW-DF2": -0.22, "RPBE": -0.24, "r²SCAN+rVV10 on a finer k-mesh": -0.21}, "agreement": "The slab's 3 methods with dispersion agree on the sign, and span 0.03 eV, or 12% of r²SCAN+rVV10's value. RPBE, without dispersion, has the same sign as r²SCAN+rVV10."}], "notes": ["HSE06-D3(BJ)'s values are less sure, since the program warned of the state “Se in the third atomic layer”, the state “Se in the fourth atomic layer” and the state “Se in the sixth atomic layer” (gap may close)."], "states": {"about": "All of these are r²SCAN+rVV10's, unless a key names another method. An atom's number is its place in the cell, and a bonded neighbour is any atom within about 1.3 times the sum of the covalent radii, which at a saddle can be a mere contact. Atoms' moments are Hirshfeld's. A slab's gap and edges are those of the whole thin slab at its k-points, surface states and underside included, so they aren't the material's own. Those points omit Γ, so they can overstate even the slab's gap, and serve only to compare states. The dipole is the whole cell's, and is positive where its positive end is on top.", "each": [{"state": "Se in the top atomic layer", "formula": "Ga₅₄P₅₃H₁₂Se", "forms_relaxed_by_dft": 1, "bonded_neighbours_Å": {"Se2": "Ga4 2.40, Ga14 2.46, Ga5 2.58"}, "bader_charges_e": {"Se2": -0.76}, "moments_muB": {"cell": 1.0, "Ga5": 0.52}, "gap_eV": {"r²SCAN+rVV10": 0.86, "HSE06-D3(BJ)": 1.16}, "band_edges_from_the_vacuum_eV": {"r²SCAN+rVV10": {"highest_filled": -4.77, "lowest_empty": -3.91}, "HSE06-D3(BJ)": {"highest_filled": -4.85, "lowest_empty": -3.69}}, "dipole_e_Å": -0.27, "positions_Å": "Se2 3.83 1.20 22.79; Ga4 1.78 2.32 22.21; Ga5 5.93 2.70 22.72; Ga14 3.85 -0.11 20.70"}, {"state": "Se in the second atomic layer", "formula": "Ga₅₄P₅₃H₁₂Se", "forms_relaxed_by_dft": 2, "bonded_neighbours_Å": {"Se17": "Ga29 2.47, Ga20 2.49, Ga21 2.49, Ga5 2.63"}, "bader_charges_e": {"Se17": -0.81}, "moments_muB": {"cell": 1.0, "Ga5": 0.51}, "gap_eV": {"r²SCAN+rVV10": 0.68, "HSE06-D3(BJ)": 0.97}, "band_edges_from_the_vacuum_eV": {"r²SCAN+rVV10": {"highest_filled": -4.75, "lowest_empty": -4.07}, "HSE06-D3(BJ)": {"highest_filled": -4.83, "lowest_empty": -3.85}}, "dipole_e_Å": -0.38, "positions_Å": "Ga5 5.77 2.44 22.90; Se17 5.77 3.96 20.75; Ga20 3.77 5.44 20.80; Ga21 7.76 5.44 20.80; Ga29 5.77 2.58 18.70"}, {"state": "Se in the third atomic layer", "formula": "Ga₅₄P₅₃H₁₂Se", "forms_relaxed_by_dft": 3, "bonded_neighbours_Å": {"Se26": "Ga38 2.50, Ga29 2.52, Ga28 2.52, Ga14 2.62"}, "bader_charges_e": {"Se26": -0.83}, "moments_muB": {"cell": 1.0}, "gap_eV": {"r²SCAN+rVV10": 0.19, "HSE06-D3(BJ)": 0.34}, "band_edges_from_the_vacuum_eV": {"r²SCAN+rVV10": {"highest_filled": -4.23, "lowest_empty": -4.03}, "HSE06-D3(BJ)": {"highest_filled": -4.14, "lowest_empty": -3.81}}, "dipole_e_Å": -0.45, "positions_Å": "Ga14 3.84 -0.18 21.04; Se26 3.84 1.26 18.85; Ga28 1.80 2.72 18.80; Ga29 5.89 2.72 18.80; Ga38 3.84 -0.15 16.78"}, {"state": "Se in the fourth atomic layer", "formula": "Ga₅₄P₅₃H₁₂Se", "forms_relaxed_by_dft": 3, "bonded_neighbours_Å": {"Se41": "Ga53 2.49, Ga45 2.51, Ga44 2.51, Ga29 2.56"}, "bader_charges_e": {"Se41": -0.82}, "moments_muB": {"cell": 1.0}, "gap_eV": {"r²SCAN+rVV10": 0.17, "HSE06-D3(BJ)": 0.31}, "band_edges_from_the_vacuum_eV": {"r²SCAN+rVV10": {"highest_filled": -4.3, "lowest_empty": -4.13}, "HSE06-D3(BJ)": {"highest_filled": -4.22, "lowest_empty": -3.92}}, "dipole_e_Å": -0.57, "positions_Å": "Ga29 5.77 2.52 18.97; Se41 5.77 4.00 16.89; Ga44 3.72 5.46 16.91; Ga45 7.81 5.46 16.91; Ga53 5.77 2.56 14.86"}, {"state": "Se in the sixth atomic layer", "formula": "Ga₅₄P₅₃H₁₂Se", "forms_relaxed_by_dft": 3, "bonded_neighbours_Å": {"Se65": "Ga77 2.49, Ga68 2.52, Ga69 2.52, Ga53 2.54"}, "bader_charges_e": {"Se65": -0.82}, "moments_muB": {"cell": 1.0}, "gap_eV": {"r²SCAN+rVV10": 0.11, "HSE06-D3(BJ)": 0.2}, "band_edges_from_the_vacuum_eV": {"r²SCAN+rVV10": {"highest_filled": -4.24, "lowest_empty": -4.14}, "HSE06-D3(BJ)": {"highest_filled": -4.15, "lowest_empty": -3.95}}, "dipole_e_Å": -0.82, "positions_Å": "Ga53 5.77 2.54 15.13; Se65 5.77 4.00 13.06; Ga68 3.71 5.46 13.05; Ga69 7.82 5.46 13.05; Ga77 5.77 2.56 11.03"}]}, "notes_on_the_results": {"doubts": ["In the deep reference the dopant's carrier is spread out, while with the dopant in some shallower sites it's trapped on one other atom. Those values include that trapping, which a hybrid tends to favour."]}, "run_times": ["r²SCAN+rVV10 relaxation in our DFT code, with the learned potential PET-MAD choosing the steps, 12 runs (120 atoms): 389 to 1,961 s each on 16 vCPUs (AMD EPYC, Intel Xeon).", "r²SCAN+rVV10 single point in our DFT code, with a search for lower electronic states, 12 runs (120 atoms): 191 to 533 s each on 16 vCPUs (AMD EPYC, AMD EPYC 9755, Intel Xeon, Intel Xeon 6975P-C).", "rev-vdW-DF2 single point in our DFT code, with a search for lower electronic states, 5 runs (120 atoms): 187 to 420 s each on 16 vCPUs (AMD EPYC, AMD EPYC 9755, Intel Xeon).", "RPBE single point in our DFT code, with a search for lower electronic states, 5 runs (120 atoms): 131 to 339 s each on 16 vCPUs (AMD EPYC, AMD EPYC 9755, Intel Xeon, Intel Xeon 6975P-C).", "HSE06-D3(BJ) single point in our DFT code, with a search for lower electronic states, 5 runs (120 atoms): 28 to 31 s each on one H100.", "r²SCAN+rVV10 single point in our DFT code, with a search for lower electronic states, 5 runs (120 atoms): 444 to 706 s each on 60 vCPUs (AMD EPYC)."]}